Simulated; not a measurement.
{"formula": "Tl2Mg(SeO3)2", "space_group": "R-3m", "property": "refractive index and optical absorption", "method": {"name": "r²SCAN with spin–orbit coupling, by independent particles, with the shift that would give HSE06's gap without the coupling, and without excitons, local fields or phonons", "program": "dft", "known_error": "In our tests it missed 15 measured gaps of compounds of Tl, Pb or Bi by 0.4 eV on average, mostly too low, and eight refractive indices were 4% too high."}, "notes": ["Each transition is smeared by 0.1 eV, which limits how well an onset is placed.", "The remaining notes are on the crystal's structure and ground state.", "The gap in r²SCAN is typically 20 to 30% too narrow, by our tests.", "With spin–orbit coupling a gap in r²SCAN is usually too narrow, so it needn't be nearer the real one than the gap without."], "values": {"refractive_index_at_long_wavelengths": 2.11, "electronic_permittivity": 4.46, "refractive_index_at_589_nm": 2.19, "refractive_index_at_589_nm_by_polarisation": {"across c": 2.2, "along c": 2.17}, "birefringence_at_long_wavelengths": 0.049, "birefringence_at_589_nm": 0.039, "abbe_number": 19, "onset_of_direct_absorption_at_1_per_μm_eV": 3.71, "onset_above_band_gap_eV": 0.12, "onset_of_direct_absorption_at_10_per_μm_eV": 4.28, "direct_absorption_at_589_nm_per_μm": 0, "efficiency_of_an_ideal_solar_cell_0.5_μm_thick_by_direct_absorption_percent": 0.5}, "structure": {"cell": {"a": 5.568, "c": 19.464}, "sites": [["Tl", "6c", 0, 0, 0.1959], ["Mg", "3a", 0, 0, 0], ["Se", "6c", 0, 0, 0.3646], ["O", "18h", 0.1602, 0.8398, 0.599]], "relaxed_in": "r²SCAN", "starting_structure": "a guess, made by putting other elements into another crystal's structure, and relaxing or resizing it with learned potentials"}, "ground_state": {"method": "r²SCAN", "program": "dft", "energy_above_hull_meV_per_atom": 0, "magnetic_order": "none"}, "notes_on_the_results": {"notes": ["Every transition is moved up by 0.66 eV, which without the coupling would make the least direct gap 4.27 eV, as in HSE06. The coupling narrows r²SCAN's least direct gap by 0.64 eV, to 2.97 eV, which the shift makes 3.62 eV. It narrows r²SCAN's band gap by 0.55 eV, and the same change turns the 4.14 eV in HSE06 into 3.59 eV.", "Some polarisation reaches 1 per μm at 3.65 eV, and at 3.80 eV all of them do, a spread of 0.14 eV. By axis, it is first reached at 3.80 eV across c and 3.65 eV along c.", "Up to 11 eV, the mean ε₂, smoothed by 0.1 eV, has peaks of 3.9 at 4.7 eV, 6.3 at 5.4 eV and 4.1 at 9.1 eV.", "Without the coupling, by the same functional and shift, absorption would reach 1 per μm at 4.27 eV, which is 0.13 eV above its band gap of 4.14 eV; the spread between polarisations would be 0.08 eV; the index at 589 nm would be 2.16; the Abbe number would be 21.4; a film's efficiency would be 0.0%."]}, "run_times": {"this_property": ["r²SCAN single point, 2 runs (11 atoms): 10 s (4×4×4 k-mesh) and 17 s (245 k-points) on 4 vCPUs (Intel Xeon).", "HSE06 single point with band energies (11 atoms, 36 k-points, bands at 5 k-points): 18 s on 16 vCPUs (Intel Xeon).", "r²SCAN+SOC single point with band energies (11 atoms, 4×4×4 k-mesh, with a search for the band edges over many further k-points): 9 s on 16 vCPUs (Intel Xeon).", "r²SCAN+SOC single point with independent-particle optics (11 atoms, 196 k-points, 12,544-point k-mesh for the optics, 178 bands): 15 min on 16 vCPUs (Intel Xeon).", "r²SCAN single point with independent-particle optics (11 atoms, 196 k-points, 12,544-point k-mesh for the optics, 89 bands): 2.4 min on 16 vCPUs (Intel Xeon).", "r²SCAN single point with independent-particle optics (11 atoms, 108 k-points, 89 bands, k·p interpolation between the k-points): 58 s on 4 vCPUs (Intel Xeon).", "Together these used 4.9 vCPU-hours."]}}